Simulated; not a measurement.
{"formula": "CsCaPS4", "space_group": "P2_1/m", "property": "refractive index and optical absorption", "method": {"name": "r²SCAN+rVV10 by independent particles, moved to HSE06's gap, without excitons, local fields, phonons or spin–orbit coupling", "program": "dft", "known_error": "In our tests on 54 crystals with direct gaps over 1.2 eV, it missed the refractive index measured below the gap by 3% on average, while Abbe numbers were about a quarter too high, and absorption near the edge was often only half the measured."}, "notes": ["The onsets share the error of HSE06's gap. In our tests on 150 semiconductors to which it gave 1 to 4 eV, HSE06 missed the measured gap by 0.3 eV on average, and was up to about 1 eV too narrow in ionic ones.", "Coordinates of k are in the reciprocal axes of the conventional cell.", "The remaining notes are on the crystal's structure and ground state.", "The gap in r²SCAN+rVV10 is typically 20 to 30% too narrow, by our tests."], "values": {"refractive_index_at_long_wavelengths": 2.06, "electronic_permittivity": 4.23, "refractive_index_at_589_nm": 2.12, "refractive_index_at_589_nm_by_polarisation": {"at 44° from c": 2.1, "along b": 2.12, "at 25° from a": 2.15}, "birefringence_at_long_wavelengths": 0.043, "birefringence_at_589_nm": 0.053, "abbe_number": 23, "onset_of_direct_absorption_at_1_per_μm_eV": 4.19, "onset_above_band_gap_eV": 0.4, "onset_of_direct_absorption_at_10_per_μm_eV": 4.61, "direct_absorption_at_589_nm_per_μm": 0, "efficiency_of_an_ideal_solar_cell_0.5_μm_thick_by_direct_absorption_percent": 0.0}, "structure": {"cell": {"a": 6.349, "b": 6.716, "c": 9.302, "beta": 109.45}, "sites": [["Cs", "2e", 0.216, 0.25, 0.4295], ["Ca", "2e", 0.2693, 0.25, 0.9574], ["P", "2e", 0.6962, 0.25, 0.8273], ["S", "2e", 0.8898, 0.25, 0.0515], ["S", "2e", 0.8859, 0.25, 0.6887], ["S", "4f", 0.5097, 0.506, 0.2117]], "relaxed_in": "r²SCAN+rVV10", "starting_structure": "a calculated one from the Alexandria database"}, "ground_state": {"method": "r²SCAN+rVV10", "program": "dft", "energy_above_hull_meV_per_atom": 0, "magnetic_order": "none"}, "notes_on_the_results": {"notes": ["Every transition is moved up by 0.75 eV, which makes the least direct gap 3.88 eV, as in HSE06. The band gap in HSE06 is 3.79 eV, and without phonons nothing is absorbed between the two.", "The transition across r²SCAN+rVV10's least direct gap, at the zone-boundary point k = (0.5, 0, 0), is forbidden or nearly so: its Kane energy 2|p|²/m is under 0.01 eV. The first transition at that point whose mean Kane energy is 1 eV or more lies 1.22 eV higher.", "Direct absorption that is under 1 per μm, but can still matter in a thick piece, begins at the least direct gap of 3.88 eV.", "Some polarisation reaches 1 per μm at 4.11 eV, and at 4.46 eV all of them do, a spread of 0.35 eV. The first polarisation lies along b and the last at 52° from a, 90° apart.", "Up to 11 eV, the mean ε₂, smoothed by 0.1 eV, has peaks of 6.5 at 7.2 eV and 6.8 at 8.8 eV."]}, "run_times": {"this_property": ["HSE06 single point with band energies (14 atoms, 18 k-points, bands at 7 k-points): 16 s on 16 vCPUs (Intel Xeon).", "r²SCAN+rVV10 single point with independent-particle optics (14 atoms, 54 k-points, 126 bands, k·p interpolation between the k-points): 95 s on 4 vCPUs (Intel Xeon).", "r²SCAN+rVV10 single point with independent-particle optics (14 atoms, 54 k-points, 1 k-point for the optics, 40 empty bands): 41 s on 4 vCPUs (Intel Xeon).", "Together these used 13 vCPU-minutes."]}}